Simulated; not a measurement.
{"formula": "NbBe3", "space_group": "R-3m", "property": "electric field gradients and quadrupole couplings", "method": {"name": "r²SCAN", "program": "dft", "known_error": "In our tests on 74 crystals, 83 quadrupole couplings of various elements lay typically 10% from the measured ones, and within 25% four times in five, though small ones can be far off."}, "notes": ["The gradients are for atoms at rest. Vzz is the tensor's principal value of largest size. A coupling is the size of eQVzz/h, for the isotope's tabulated quadrupole moment Q (Stone, IAEA, INDC(NDS)-0833, 2021). A site's number counts its element's sites in the structure's order."], "values": {"sites": {"Nb1": {"Vzz_1e21_V_per_m2": -4.09, "asymmetry": 0.0, "Vzz_axis": "along c (towards a neighbouring Nb)", "isotope": "93Nb", "quadrupole_coupling_size_MHz": 31.7, "highest_NQR_line_MHz": 5.28}, "Nb2": {"Vzz_1e21_V_per_m2": 3.39, "asymmetry": 0.0, "Vzz_axis": "along c", "isotope": "93Nb", "quadrupole_coupling_size_MHz": 26.2, "highest_NQR_line_MHz": 4.37}, "Be1": {"Vzz_1e21_V_per_m2": 0.3, "asymmetry": 0.0, "isotope": "9Be", "quadrupole_coupling_size_MHz": 0.38, "highest_NQR_line_MHz": 0.19}, "Be2": {"Vzz_1e21_V_per_m2": -0.11, "asymmetry": 0.0, "isotope": "9Be", "quadrupole_coupling_size_MHz": 0.142, "highest_NQR_line_MHz": 0.071}, "Be3": {"Vzz_1e21_V_per_m2": 0.17, "asymmetry": 0.63, "isotope": "9Be", "quadrupole_coupling_size_MHz": 0.221, "highest_NQR_line_MHz": 0.117}}}, "structure": {"cell": {"a": 4.562, "c": 21.001}, "sites": [["Nb", "3a", 0, 0, 0], ["Nb", "6c", 0, 0, 0.1399], ["Be", "3b", 0, 0, 0.5], ["Be", "6c", 0, 0, 0.3344], ["Be", "18h", 0.1639, 0.8361, 0.252]], "relaxed_in": "r²SCAN", "starting_structure": "a calculated one from the Materials Project"}, "ground_state": {"method": "r²SCAN", "program": "dft", "energy_above_hull_meV_per_atom": 0, "magnetic_order": "none"}, "notes_on_the_results": {"notes": ["By Löwdin's projections, Nb1's d orbitals hold 4.07 electrons, and dxy + dx²−y² − (dxz + dyz)/2 − dz² is −0.21, with z along the axis of Vzz; Nb2's d orbitals hold 4.08 electrons, and dxy + dx²−y² − (dxz + dyz)/2 − dz² is +0.08, with z along the axis of Vzz. These counts move charge from anions to cations, so they compare only between sites with like neighbours, and to about 0.03 electron. A positive imbalance makes Vzz more positive, but uneven p orbitals, which aren't counted, often outweigh it.", "At Be1, Be2 and Be3, a coarser mesh of k-points may change the gradient by up to a quarter, or by 0.04 × 10²¹ V/m² where it is small."]}, "run_times": {"this_property": ["r²SCAN single point with electric field gradients (12 atoms, 1,568 k-points): 5 s on 16 vCPUs (AMD EPYC).", "r²SCAN single point with electric field gradients (12 atoms, 864 k-points): 8 s on 4 vCPUs (AMD EPYC).", "r²SCAN single point (12 atoms, 864 k-points): 12 s on 4 vCPUs (AMD EPYC).", "Together these used 2.7 vCPU-minutes."]}}